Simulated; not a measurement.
{"formula": "Mn2Ge", "space_group": "P6_3/mmc", "property": "lattice thermal conductivity", "of": {"temperature_K": 600}, "method": {"name": "the phonons' Boltzmann equation with three-phonon, four-phonon and isotope scattering but none by electrons or spins, and wave-like tunnelling between branches, on forces from r²SCAN", "program": "The DFT code, phono3py 4.13 and FourPhonon 1.3, with our own scripts for the force constants", "known_error": "In our test on six metals, against the lattice's part in published calculations that have the electrons' scattering, three came within 15% and three were about 2 to 4 times too high, and four carbides and nitrides that we checked for their high values were 4 to 9 times too high."}, "notes": ["The conductivity is a mean over directions, for the perfect lattice as it is at 0 K, whether or not that survives to this temperature.", "The force constants were fitted to the forces in 48 randomly displaced supercells, without the long-range forces of Born charges, which need a gap.", "In r²SCAN the crystal has no gap, or one of under 0.1 eV. Heat that electrons carry, which is most of a good metal's, is left out, and so is their scattering of phonons. In our test, InAs, InSb and black phosphorus, whose calculated gaps are under 0.1 eV, came within 13% of their measured conductivities. Cu, TiC and θ-TaN came within 15% of the lattice's part in published calculations that have that scattering, but W was 4 times as high. Al was about 2 to 3.5 times as high as published even without it. TiN, HfN, TaC and NbC, which were checked for their high values, were 4 to 9 times as high as published lattice parts.", "The strongest bonds set the cubic forces' share, which says little of a loosely held atom.", "The carriers' medians are weighted by the heat that each mode carries, and that of the free path needn't be the product of the other two. These medians follow whichever modes still carry the heat, so more scattering can raise them.", "Branches are counted from the lowest at each wavevector.", "The phonons' mesh has 1,859 wavevectors, and a listed mode's share of the heat is that of all its equivalent wavevectors together. The modes nearest Γ also stand for the longer waves that the mesh misses, so their shares, and those of the lowest frequencies, depend on the mesh.", "Tunnelling between branches is in the conductivity, and is left out of the shares of the heat and of the medians. Tunnelling isn't calculated again for any figure in grains, with one isotope or without four-phonon scattering.", "The grains' walls are taken to scatter every phonon.", "The heat capacity and the diffusivity too are the vibrations' alone.", "The supercells' electrons are smeared by 0.2 eV, which weakens any anomaly that comes from the Fermi surface.", "Wavevectors q are in the reciprocal axes of the conventional cell.", "The remaining notes are on the crystal's structure and ground state.", "A real form can lie above another if it is made at high pressure or temperature. DFT can also misrank two forms, as r²SCAN puts rutile above anatase, and hcp Co above bcc.", "A non-collinear magnetic order, of which none was calculated, may be lower.", "r²SCAN can give a metal moments that are too large, or that the real one lacks, and can choose the wrong order.", "r²SCAN's large moments on Mn made several metals' volumes over 5% too large in our tests."], "caution": "Some of these results are doubtful; see the notes after them.", "values": {"conductivity_W_per_m_K": 2.3, "conductivity_by_axis_W_per_m_K": {"a": 1.9, "b": 1.9, "c": 3.2}, "isotopically_pure_conductivity_W_per_m_K": 2.3, "conductivity_in_100_nm_grains_W_per_m_K": 2.1, "lattice_thermal_diffusivity_mm2_per_s": 0.81, "isochoric_heat_capacity_MJ_per_m3_K": 2.83, "heat_carriers": {"median_free_path_nm": 3.2, "median_speed_km_per_s": 2.5, "median_lifetime_ps": 1.4, "percent_of_heat_capacity_that_carries_half_the_heat": 4.8}, "frequency_below_which_heat_is_carried_cm-1": {"50%": 99, "90%": 196}, "percent_of_heat_by_frequency_cm-1": {"0 to 25": 5, "25 to 50": 17, "50 to 75": 15, "75 to 100": 13, "100 to 125": 12, "125 to 150": 13, "150 to 175": 9, "175 to 200": 7, "200 to 225": 5, "over 225": 4}, "percent_of_heat_by_branch": {"1": 14, "2": 16, "3": 18, "4": 4, "5": 8, "6": 7, "7 to 18": 32}, "modes_that_carry_the_most_heat": [{"branch": 3, "at": "q = (1/13, 0, 0)", "equivalent_wavevectors": 6, "frequency_cm-1": 34, "speed_km_per_s": 5.0, "lifetime_ps": 9.7, "percent_of_heat": 3.4}, {"branch": 3, "at": "q = (1/13, 0, 1/11)", "equivalent_wavevectors": 12, "frequency_cm-1": 40, "speed_km_per_s": 4.4, "lifetime_ps": 6.7, "percent_of_heat": 3.1}, {"branch": 2, "at": "q = (1/13, 0, 0)", "equivalent_wavevectors": 6, "frequency_cm-1": 18, "speed_km_per_s": 2.5, "lifetime_ps": 19, "percent_of_heat": 1.8}, {"branch": 2, "at": "q = (1/13, 0, 1/11)", "equivalent_wavevectors": 12, "frequency_cm-1": 30, "speed_km_per_s": 3.4, "lifetime_ps": 6.3, "percent_of_heat": 1.7}, {"branch": 1, "at": "q = (1/13, 0, 1/11)", "equivalent_wavevectors": 12, "frequency_cm-1": 20, "speed_km_per_s": 2.4, "lifetime_ps": 9.2, "percent_of_heat": 1.2}, {"branch": 3, "at": "q = (1/13, 0, 2/11)", "equivalent_wavevectors": 12, "frequency_cm-1": 61, "speed_km_per_s": 4.5, "lifetime_ps": 2.6, "percent_of_heat": 1.0}, {"branch": 3, "at": "q = (1/13, 1/13, 1/11)", "equivalent_wavevectors": 12, "frequency_cm-1": 61, "speed_km_per_s": 4.5, "lifetime_ps": 2.6, "percent_of_heat": 1.0}, {"branch": 3, "at": "q = (2/13, 0, 1/11)", "equivalent_wavevectors": 12, "frequency_cm-1": 70, "speed_km_per_s": 4.6, "lifetime_ps": 2.3, "percent_of_heat": 0.9}], "heat_capacity_weighted_anharmonic_linewidth_percent_of_frequency": 4.4, "cubic_forces_at_classical_thermal_displacements_percent_of_harmonic": 27, "four_phonon_percent_of_heat_carrying_phonons_scattering": 15, "tunnelling_percent_of_conductivity": 11}, "structure": {"cell": {"a": 4.326, "c": 5.338}, "sites": [["Mn", "2a", 0, 0, 0], ["Mn", "2c", "1/3", "2/3", 0.25], ["Ge", "2d", "1/3", "2/3", 0.75]], "relaxed_in": "r²SCAN", "starting_structure": "a calculated one from the Materials Project"}, "ground_state": {"method": "r²SCAN", "program": "dft", "energy_above_hull_meV_per_atom": 29, "magnetic_order": "antiferromagnetic"}, "notes_on_the_results": {"notes": ["The forces are those of the antiferromagnetic state that was calculated, at 0 K. Its spins then have less symmetry than the crystal, so the fit averages the force constants over their domains, and misses the harmonic forces by 8.3%. Heat that the spins carry is left out, and so is their scattering of phonons. That scattering would lower the lattice's part, above all where the spins are disordered.", "The conductivity would be 19% higher without four-phonon scattering, and 3% lower in the relaxation-time approximation.", "Our own correction for the longest sound waves, which phono3py's mesh samples poorly, gives 5% of the conductivity.", "At 600 K its phonons are strongly damped. Heat then also shifts their frequencies, which is left out, and can change the value by a third or more.", "A separate calculation of its harmonic spectrum, by frozen waves, found no imaginary mode at its own wavevectors.", "The remaining notes are on the crystal's structure and ground state.", "Another structure of this formula, one built by analogy with a form of Ni₂Ge, in space group Pnma, lies 15 meV per atom below the crystal.", "In its magnetic order, a distortion strains the crystal by up to 0.7% and shifts atoms by up to 0.03 Å, which is averaged out in the structure that is given."]}, "run_times": {"this_property": ["Drawing of randomly displaced supercells: 1 s on 4 vCPUs (AMD EPYC).", "r²SCAN single point, 52 runs (spin-polarised): from 2.1 min (36 atoms, 36 k-points) to 57 min (60 atoms, 4×4×4 k-mesh) on 16 vCPUs (AMD EPYC), summing to 7.7 h.", "phono3py and FourPhonon, phonon Boltzmann transport with three-phonon scattering and randomly sampled four-phonon processes, after a fit of force constants to given forces (6 atoms, 1,859 three-phonon q-points): 2.0 min on 16 vCPUs (AMD EPYC).", "Together these used 124 vCPU-hours."]}}